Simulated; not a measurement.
{"formula": "CaPd4Ag", "space_group": "F-43m", "property": "surface energy and work function", "of": {"face": "(1 1 1)", "terminations": ["Ag, with Pd at 0.54 Å beneath it as cut", "3 Pd, with Ca at 1.63 Å beneath it as cut"]}, "method": {"name": "r²SCAN on a slab", "program": "dft", "known_error": "In our r²SCAN tests, work functions were 0.2 eV too low on average and up to 0.7 (37 faces of 16 crystals), and five elements' mean surface energies within 21% of measurement; compounds' are untested."}, "notes": ["The surface stress is rough: in our test on one face of a metal, it went from 0.8 to 1.9 N/m with the mesh and the thickness.", "The cut breaks 24.6 Pd–Ag (3.11 Å), 12.3 Ca–Pd (3.11 Å), 12.3 Pd–Pd (2.65 Å) and 4.1 Ca–Ag (3.25 Å) bonds per nm², for the two new faces together.", "The slab's two sides differ, so its energy and stress are their means, and any pair of numbers is in the order of the terminations.", "The slab is bare and stoichiometric. A learned potential (PET-OMat) chose its cut and starting positions, from which r²SCAN relaxed it, with its middle held. A reconstruction may have been missed, and no other thickness was tried."], "values": {"mean_surface_energy_J_per_m2": 1.32, "work_function_eV": [4.21, 5.11], "mean_tensile_surface_stress_averaged_over_directions_N_per_m": 0.7, "outer_atoms_move_out_from_slab_middle_A": [{"Ag": -0.34}, {"Pd": -0.08}]}, "structure": {"cell": {"a": 7.505}, "sites": [["Ca", "4a", 0, 0, 0], ["Pd", "16e", 0.6246, 0.6246, 0.6246], ["Ag", "4c", 0.25, 0.25, 0.25]], "relaxed_in": "r²SCAN", "starting_structure": "a calculated one from the Alexandria database", "slab": {"atoms": 24, "thickness_A": 17.3, "surface_cell": {"a": 5.31, "b": 5.31, "gamma": 120.0}}}, "ground_state": {"method": "r²SCAN", "program": "dft", "energy_above_hull_meV_per_atom": 16, "magnetic_order": "none"}, "notes_on_the_results": {"notes": ["Another cut of this face gives 1.29 J/m², as the mean of its two sides."]}, "run_times": {"this_property": ["The learned potential PET-OMat, first guess at the structure, which DFT may not use (6 atoms): 11 s on 4 vCPUs (AMD EPYC).", "The learned potential PET-OMat, screening and relaxations of candidate slabs, 3 runs (at most 112 atoms): from 41 s (1 face) to 2.1 min (7 faces) on 16 vCPUs, summing to 3.5 min.", "r²SCAN relaxation in a fixed cell, 6 runs (cell with vacuum, 4 steps): from 15 s (24 atoms, 49 k-points) to 4.5 min (60 atoms, 20 k-points) on 16 vCPUs, summing to 7.8 min.", "r²SCAN single point, 9 runs: from 16 s (24 atoms, 121 k-points, cell with vacuum) to 11 min (60 atoms, 48 k-points, cell with vacuum) on 16 vCPUs, summing to 22 min.", "r²SCAN single point, 3 runs (6 atoms): from 1.9 min (1,815 k-points) to 3.9 min (2,200 k-points) on 4 vCPUs (Intel Xeon), summing to 8.2 min.", "Together these used 9.5 vCPU-hours.", "These runs were for 6 cuts of its faces together."]}}